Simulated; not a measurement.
{"film": "amorphous In–Ga oxide (In:Ga = 1:5)", "defect": "one H in an oxygen vacancy", "series": "Single H atoms in oxygen vacancies in amorphous In–Ga oxide (In:Ga = 1:5), from site to site", "method": "Plane-wave PAW DFT in our DFT code, at the one k-point (¼, ¼, ¼) and at the film's own fixed lattice. r²SCAN found the structures, with the middle of a smooth cutoff at 330 eV in the searches and then at 540 eV. HSE06, DD-PBE0 and HISS are single points at those structures, at 510 eV. DD-PBE0 has 1/ε∞ = 0.298 of exact exchange, by the film's calculated ε∞, and HISS is a double range-separated hybrid. An even number of electrons was relaxed without spin, and then tested for a lower magnetic state in r²SCAN, but in the hybrids only at saddles with a narrow gap. \"HSE06, relaxed\" is no single point, but has each structure converged again in HSE06. At each charge DFT relaxed starting structures about the site, and for a full shell that stayed there a learned potential proposed more. The lowest form at the site was taken, which needn't be the lowest in the cell. Where hops were searched, it then settled, step by step, into any lower minimum that it reaches with its electrons kept, either over less than 0.2 eV or, if that minimum is no hop away, by a way no higher than its lowest hop. Values are for the settled form unless they say otherwise. Only forms with the H on metal were searched, and a hydroxyl beside trapped electrons may lie lower. Further electrons count as the defect's if a metal within 4.2 Å of the H has a good share of them, so their trap may be a new bond beside it. Some starts at −1 moved metals or an O by 1 to 3 Å to make room for one, and how fast such a form arises is unknown. The learned potential followed up only the first round of those starts, and only where that gave a new or lower form. A formation energy has the Fermi level at the conduction edge, counts O from ½O₂ and H from ½H₂ at rest, and has Kumagai and Oba's correction for a charge's images. A level (q/q′) is the Fermi level at which those charges tie. Levels are counted from the same method's conduction edge in the perfect cell, with its atoms at rest, so a negative one is in the gap and a positive one in the band. That edge is at Γ, from a 2×2×2 mesh. Electrons that spread over more than a quarter of the atoms are the band's, and give no value. Atoms' shares and charges, lengths and harmonic wavenumbers are r²SCAN's. A free energy adds the ideal gas and three modes for each atom that comes or goes, and no other change in the film's vibrations or edges. To see whether the glass itself had relaxed, each full shell's form was undone, with any missing O put back in the best of up to 25 holes. A form one hop away wasn't, and may include such a gain. It's the end of one of the lowest few hops, and others may end lower. In, Ga and Zn count as bonded to O within 2.65, 2.35 and 2.5 Å, and to H within 2.45, 2.2 and 2.25. A bond to O is broken or made if it passes that by 0.15 Å on both sides. Coordinates are in Å from the O, the vacant site, the H or the middle of two H.", "film's_making": "The film is modelled by 8 cubic, periodic and stoichiometric cells of 180 atoms, with no surface and no hydrogen of their own. A learned potential cooled each from a melt, at 10 K/ps from 1,900 to 700 K, at no pressure. r²SCAN relaxed the cells to zero pressure, though a cube keeps a shear stress of about 1 GPa, and aged them: it put a vacancy (neutral, and +2) or a proton at each O, or a hydride beside each metal atom, relaxed, undid that and relaxed again, and kept any form that was over 0.04 eV lower with no O–O or metal–metal bond. A wider search can still find lower ones. A sputtered or ALD film isn't made so, and its structure may differ.", "known_errors": "At 34 sites r²SCAN's search was repeated with twice the effort and another seed. Of their 60 forms, 49 kept their energy within 0.05 eV. Seven came out lower, by up to 0.4 eV (about 30% of r²SCAN's gap), and four higher, by up to 0.75. Forms in five compositions were relaxed again in cells eight times as large, in r²SCAN at the lower cutoff and with no new search. Some bare vacancies then gave their electrons to the band, and fell by 0.4 to 1.5 eV (30% of r²SCAN's gap or more), so the small cell can hold forms that a film wouldn't. They were all three neutral ones whose filled level lay within 0.3 eV of the conduction edge, three of 13 from there to 0.7, and seven of nine at +1 within 0.6, but none of 13 deeper forms. With electrons kept at the defect, 39 levels moved by 0.05 eV (root mean square; 4% of that gap), and 81 formation energies by 0.06, but 20 others, in which more than five atoms move over 0.5 Å, by 0.18 (15%). At the same structures, 16 r²SCAN levels differed in VASP by 0.04 eV, and 40 formation energies by 0.07 (root mean squares; 3 and 5% of the gap). From each method's conduction edge, 29 levels lay on average 0.57 eV higher in r²SCAN than in the RPA with G₀W₀'s edge, and 0.40 higher in HSE06 (19 and 14% of G₀W₀'s gap). DD-PBE0's and HISS's differed from the RPA's by 2 and 5% of it (root mean squares), though their gaps are 17% wider. Those tests were made before starts that rearrange the film were added at −1. With about twice the starts, that form's energy then stayed within 0.05 eV at 11 of 16 sites, fell at two, by up to 0.7 eV (about half of r²SCAN's gap), and rose at three, by up to 0.5. In cells eight times as large, 20 forms with two electrons trapped beside one H were relaxed again too. Five of the nine whose filled level lay over r²SCAN's conduction edge or within 0.3 eV of it gave them to the band, but none of 11 deeper ones. With their electrons kept, their levels moved by 0.05 eV (root mean square; 3% of r²SCAN's gap). ", "lab_check": "We found no measured thermodynamic level or formation energy of this defect in an amorphous film, so those and their trends with composition are unchecked. In crystalline ZnO, r²SCAN makes H on an O site a shallow donor, as is observed. Five of hydrogen's harmonic wavenumbers in crystalline ZnO and In₂O₃ were 5.3% from measured ones in r²SCAN (root mean square, with the stretches' anharmonicity taken out), which just misses our bar of 5%. This defect's two were 8% low and 5% high. HSE06's gap of amorphous InGaZnO₄ is 21% under measured ones, and DD-PBE0's and HISS's are 8 to 9% over.", "cell": {"atoms": "In12 Ga60 O108", "side_Å": 12.94, "film's_density_g/cm³": 5.5}, "site": "cell 7, site 85 (InGa2), an O that was chosen at random, apart from its cell's others", "that_O_in_the_perfect_film": {"its_metals_(and_how_many_O_each_has)": "Ga at 1.87 Å (5 O), Ga at 1.94 Å (4 O), In at 2.16 Å (6 O)", "Bader_charge_e": -1.3, "electron's_potential_energy_over_the_mean_at_O_eV": -0.28, "atoms_within_3.5_Å_xyz": "O 0.00 0.00 0.00; Ga -1.81 0.48 0.11; Ga 1.59 0.11 -1.10; In 0.80 1.33 1.50; O 2.50 0.68 0.40; O -1.65 1.63 -1.66; O -1.59 2.16 1.08; O -1.64 -2.36 0.87; Ga 0.03 -3.03 0.33; O -0.71 -2.73 -1.39; O -2.95 -0.49 -1.01; O 1.44 1.46 -2.43; O 0.84 3.07 0.29; O -0.28 0.53 3.21; O 1.84 -2.70 0.31; O -2.99 -0.12 1.59; O 2.46 -1.24 -2.03"}, "cell's_gap_eV": {"r²SCAN": 2.04, "HSE06": 3.14, "DD-PBE0": 4.32, "HISS": 4.13, "HSE06, relaxed": 3.17}, "calculated_static_permittivity_in_the_correction": 11.8, "charges": [{"charge": "+1", "starting_structures": "29", "hydrogen_is": "H on metal", "hydrogen": [{"nearest_O_Å": 2.655, "its_metals": "Ga at 1.65 Å (4 O), In at 2.01 Å (5 O)", "Bader_charge_e": -0.45}], "from_the_chosen_site_Å": 0.53, "film's_change": {"furthest_move": "Ga by 1.10 Å", "move_over_0.5_Å": "1 Ga and 1 O", "bonds_broken": "2 Ga–O", "bonds_made": "1 Ga–O"}, "atoms_within_3.5_Å_xyz": "H 0.00 0.00 0.00; Ga -1.57 0.49 -0.14; In 1.14 1.28 1.05; O -1.32 2.19 0.74; O -1.26 -2.40 0.49; O -1.29 1.57 -1.97; O 0.07 0.50 2.79; O 2.85 0.69 -0.10; O -2.69 -0.16 1.29; O -2.63 -0.52 -1.33; Ga 0.42 -3.09 -0.04; O -0.30 -2.69 -1.76; O 1.18 3.02 -0.09; Ga -1.78 0.12 2.89; Ga -2.15 -2.38 -1.30; Ga 2.85 0.55 -1.93", "H's_wavenumbers_cm⁻¹": [1533, 1051, 682], "formation_energy_eV": {"r²SCAN": 4.12, "HSE06": 4.16, "DD-PBE0": 4.65, "HISS": 4.69, "HSE06, relaxed": 4.2}, "of_which_the_images'_correction_in_r²SCAN_eV": 0.09, "to_add_for_a_free_energy_eV": {"for its O, against 0.2 bar of O₂": {"100 °C": -0.39}, "for its H, against 0.05 bar of H₂": {"100 °C": 0.32}, "note": "Those two gases can't be in equilibrium together. In H₂, water sets a far lower potential for O, which wasn't calculated."}}, {"charge": "0", "starting_structures": "11, of which 4 gave electrons to the conduction band", "hydrogen_is": "H on metal", "hydrogen": [{"nearest_O_Å": 2.657, "its_metals": "Ga at 1.57 Å (3 O)", "Bader_charge_e": -0.41}], "trapped_electrons": {"of_the_highest_filled_level": "Ga with 4 O has 25% (and gains 0.45 e), In with 5 O has 13% (and gains 0.22 e)", "closest_of_those_metals": "Ga–In at 2.93 Å, against 3.08 in the perfect film"}, "from_the_chosen_site_Å": 1.05, "film's_change": {"furthest_move": "O by 0.30 Å"}, "trapped_electrons'_Kohn–Sham_level_eV": {"r²SCAN": -1.0, "HSE06": -1.64, "DD-PBE0": -2.7, "HISS": -2.31, "HSE06, relaxed": -1.59}, "formation_energy_eV": {"r²SCAN": 4.44, "HSE06": 4.35, "DD-PBE0": 4.41, "HISS": 4.66, "HSE06, relaxed": 4.35}}, {"charge": "−1", "starting_structures": "67, of which 11 trapped their charge elsewhere in the film and 3 went to another place or bonding", "hydrogen_is": "H on metal", "hydrogen": [{"nearest_O_Å": 2.591, "its_metals": "Ga at 1.54 Å (3 O)", "Bader_charge_e": -0.42}], "trapped_electrons": {"of_the_highest_filled_level": "Ga with 3 O has 26% (and gains 0.82 e), In with 5 O has 14% (and gains 0.34 e)", "closest_of_those_metals": "Ga–In at 2.66 Å, against 3.08 in the perfect film"}, "from_the_chosen_site_Å": 1.44, "film's_change": {"furthest_move": "Ga by 0.83 Å", "move_over_0.5_Å": "1 Ga", "bonds_broken": "1 In–O and 3 Ga–O", "bonds_made": "1 Ga–O"}, "atoms_within_3.5_Å_xyz": "H 0.00 0.00 0.00; Ga 1.42 0.60 -0.02; O -0.97 -2.40 -0.04; Ga -1.83 0.32 1.87; O 1.33 2.12 -1.19; O 2.58 -0.65 -0.81; O -1.69 2.18 -0.32; O 2.06 1.19 1.62; Ga -0.19 -2.41 -1.70; O 0.42 -1.06 -2.83; O -3.02 -0.05 0.45; Ga -0.17 -2.57 1.67; O 1.63 -2.17 1.58; Ga -0.42 2.67 -1.61; In 0.22 1.79 2.70; O -1.81 -1.74 2.22; Ga -2.76 -1.92 0.30", "H's_wavenumbers_cm⁻¹": [1997, 689, 628], "trapped_electrons'_Kohn–Sham_level_eV": {"r²SCAN": -1.03, "HSE06": -1.72, "DD-PBE0": -2.77, "HISS": -2.35, "HSE06, relaxed": -1.76}, "formation_energy_eV": {"r²SCAN": 3.89, "HSE06": 3.48, "DD-PBE0": 3.01, "HISS": 3.29, "HSE06, relaxed": 3.45}, "of_which_the_images'_correction_in_r²SCAN_eV": 0.12, "to_add_for_a_free_energy_eV": {"for its O, against 0.2 bar of O₂": {"100 °C": -0.39}, "for its H, against 0.05 bar of H₂": {"100 °C": 0.32}, "note": "Those two gases can't be in equilibrium together. In H₂, water sets a far lower potential for O, which wasn't calculated."}}], "level_(+1/−1)_from_the_conduction_edge_eV": {"r²SCAN": -0.11, "HSE06": -0.34, "DD-PBE0": -0.82, "HISS": -0.7, "HSE06, relaxed": -0.37}, "stable_charge_at_the_conduction_edge,_before_any_hop": {"r²SCAN": "−1", "HSE06": "−1", "DD-PBE0": "−1", "HISS": "−1", "HSE06, relaxed": "−1"}, "those_methods_agree_on_it": true, "formation_energy_of_this_site's_vacancy_with_no_H,_before_any_settling_elsewhere,_by_charge_eV": {"+2": {"r²SCAN": 4.61, "HSE06": 4.83, "DD-PBE0": 5.85, "HISS": 5.85, "HSE06, relaxed": 4.89}, "0": {"r²SCAN": 4.18, "HSE06": 3.93, "DD-PBE0": 3.97, "HISS": 4.2, "HSE06, relaxed": 3.93}}, "energy_of_filling_it_from_H₂,_for_each_H,_with_electrons_at_the_conduction_edge_eV": {"from charge 0 to +1": {"r²SCAN": -0.06, "HSE06": 0.23, "DD-PBE0": 0.68, "HISS": 0.49, "HSE06, relaxed": 0.27}, "from charge +2 to +1": {"r²SCAN": -0.49, "HSE06": -0.67, "DD-PBE0": -1.19, "HISS": -1.16, "HSE06, relaxed": -0.7}}, "repeats": [{"method": "Exact exchange with RPA correlation in our DFT code, on r²SCAN's orbitals, with a screening cutoff of 200 eV and at the same k-point and structures. The program warns of so coarse a mesh, but in one InGaZnO₄ cell a 2×2×2 one moved a level and two barriers by under 0.01 eV (about 1% of a barrier). The gap and the edge are G₀W₀'s, on r²SCAN, with a 2×2×2 mesh and a screening cutoff of 100 eV, and the images' correction is r²SCAN's.", "cell's_gap_eV": 3.72, "level_(+1/−1)_from_the_conduction_edge_eV": -0.8}], "note_on_the_runs": "A run of rough relaxations has up to four, with the time of all and the steps of the longest.", "run_times": ["rough r²SCAN relaxations of a search, in our DFT code, 47 runs (180 atoms): 90 to 2,660 s each on 4 vCPUs (AMD EPYC, Intel Xeon).", "relaxations with a learned potential, and not DFT, 2 runs (180 atoms): 5 to 6 s each on one shared H100.", "r²SCAN relaxation and single point, in our DFT code, 3 runs (180 atoms): 164 to 512 s each on 8 vCPUs (AMD EPYC).", "single points in HSE06, DD-PBE0, HISS, with the search for lower states, in our DFT code, 3 runs (180 atoms): 40 to 190 s each on one H100.", "HSE06 relaxation and single point, in our DFT code, 3 runs (180 atoms): 23 to 72 s each on one H100.", "r²SCAN force constants by finite differences, in our DFT code, 3 runs (180 atoms): 243 to 418 s each on 8 vCPUs (AMD EPYC, Intel Xeon).", "the molecule O₂ in each method, in our DFT code (2 atoms): 52 s on one H200.", "the molecule H₂ in each method, in our DFT code (2 atoms): 52 s on one H200.", "single point with r²SCAN, then GW, in our DFT code (180 atoms): 47 s on one H100.", "single point with r²SCAN, then the RPA, in our DFT code, 2 runs (180 atoms): 93 to 97 s each on one H100.", "rough r²SCAN relaxations of a search, in our DFT code (180 atoms): 9 s on one H200.", "r²SCAN relaxation and single point, in our DFT code (180 atoms): 15 s on one H200.", "single points in HSE06, DD-PBE0, HISS, with the search for lower states, in our DFT code (180 atoms): 36 s on one H200.", "HSE06 relaxation and single point, in our DFT code (180 atoms): 20 s on one H200.", "single points in r²SCAN, HSE06, DD-PBE0, HISS, with the search for lower states, in our DFT code (180 atoms): 120 s on one H200.", "single points in HSE06, with the search for lower states, in our DFT code (180 atoms): 35 s on one H200."]}